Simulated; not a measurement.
{"reaction": "GaCl3(CO) → GaCl3 + CO", "what": "Loss of CO from carbonyltrichlorogallium as a neutral molecule, in the gas", "ligands": {"CO": "carbonyl"}, "about": "Each species is calculated as one uncharged molecule in vacuum, in its lowest form found, whatever its form in a real solid, liquid or vapour. Molecules are chosen to fill series, and some have never been made.", "series": ["Loss of CO from MCl3(CO) as a neutral molecule, in the gas", "Loss of L from GaCl3L as a neutral molecule, in the gas", "Loss of CO from Ga(CO)Z3 as a neutral molecule, in the gas"], "method": {"program": "The DFT code, in Gaussian basis sets, with all electrons and scalar relativity (X2C).", "structures": "Shapes, conformers and spins were searched with the learned potential OrbMol-v2. The lowest few of each spin were then relaxed in PBE0-D3(BJ), which also gave the harmonic vibrations. That used x2c-TZVPPall on C and H, and the energies' basis on other atoms.", "energies": "Single points on those structures, each with a search for lower electronic states, in x2c-TZVPPall (quadruple zeta from K on) with added diffuse functions, and with no counterpoise correction. Open shells are unrestricted, and so is a singlet where that lowers it. Each species has the spin that is lowest in ωB97M-V, which is the main method. ωB97M(2) is a double hybrid.", "CCSD(T)": "On restricted Hartree–Fock orbitals, in x2c-TZVPPall, plus MP2's change on going to x2c-QZVPPall with added diffuse functions. Hf to Hg instead have cc-pwCVTZ-PP and cc-pwCVQZ-PP, with core potentials. The valence is correlated, with any shells just under it, and the rest is frozen. It isn't extrapolated to a complete basis.", "thermal_terms": "An ideal gas at 1 bar, of rigid rotors with PBE0-D3(BJ)'s unscaled harmonic vibrations. The entropy of modes under about 100 cm⁻¹ is damped by Grimme's formula. Only one conformer counts, so entropies and free energies of floppy molecules are rough. All the methods share these terms, and the spin–orbit shift.", "charges_and_bond_orders": "Intrinsic charges and spin populations come from the DFT code's own form of intrinsic atomic orbitals, and bond orders are Wiberg–Mayer indices in similar orbitals.", "spin_orbit_coupling": "Only degenerate radicals' first-order lowering is counted, from their PBE0 orbitals, or for a free atom from the DFT code's built-in PBE atom."}, "check_against_measurements": "On 25 measured binding enthalpies of neutral ligands (mostly CO on transition metals, and amines and ethers on group 13), ωB97M-V is off by a mean of 13 kJ/mol (12%), and misses the marks that were set beforehand. Its changes between like molecules are 52% off, and 23 of the 27 clear ones have the right sign. The other methods' mean errors are PBE0-D3(BJ) 14% (a miss), r²SCAN-D4 17% (a miss), ωB97M(2) 27% (a miss), CCSD(T) 9.9% on 18. CCSD(T)'s leaves out 2 cases with a free Cu atom or opposed spins, withheld by a rule made after this check showed that such values can be far off.", "check_of_the_search": "Of 139 random reactions that were searched again, with 2.5 times the effort and other random starts, 0 of 263 species and 2 of 32 saddles came out over 4 kJ/mol lower. The largest fall in a barrier was 41 kJ/mol (13%). The reaction enthalpies moved by a mean of 0.1 kJ/mol (0.04%). That leaves out 1 whose repeat hadn't ended.", "products_less_reactants": {"enthalpy_at_298_K_kJ_per_mol": {"ωB97M-V": 27.4, "PBE0-D3(BJ)": 32.6, "r²SCAN-D4": 34.3, "ωB97M(2)": 30.4, "CCSD(T)": 27.9}, "agreement": "The 5 values agree on its sign. They span 7 kJ/mol, or 25% of ωB97M-V's.", "its_parts_kJ_per_mol": {"ωB97M-V electronic energy": 32.2, "spin–orbit shift": 0.0, "PBE0-D3(BJ) zero-point energy": -4.9, "heating to 298 K": 0.1}, "PBE0-D3(BJ)_entropy_at_298_K_J_per_mol_K": 129, "ωB97M-V_Gibbs_energy_at_1_bar_kJ_per_mol": {"298 K": -11, "500 K": -39, "700 K": -66}, "D3(BJ)_dispersion's_part_of_PBE0's_value_kJ_per_mol": 6.8}, "the_broken_bond_in_PBE0-D3(BJ)": {"ligand": "CO", "distances_Å": {"Ga–C": 2.312}, "bond_order": 0.4, "relaxed_force_constant_N_per_m": 30, "ligand's_intrinsic_charge_e": 0.22, "ligand's_Bader_charge_e": 0.06, "electronic_energy_to_part_the_unrelaxed_fragments_kJ_per_mol": 47, "their_relaxation_afterwards_kJ_per_mol": {"the rest": -10, "the ligand": 0}}, "ceilings_on_the_rate": {"method": "A rough ceiling, as no path was searched: the equilibrium constant, times the rate at which the two products would rejoin if every collision of hard spheres 5 Å across did so, and at most kT/h. A barrier to rejoining, a change of spin or the need to line up makes the real rate lower, perhaps by powers of ten. It's the forward rate alone, in the high-pressure limit, so a small molecule at a reactor's pressure can be far slower, and a surface far faster. The rates aren't checked against measurements, and an error of 10 kJ/mol changes one 8-fold at 300 °C. The methods share their entropies, whose error can be tenfold too, and isn't in the spread.", "200 °C": {"log10_of_the_rate_per_s": {"ωB97M-V": 13.0, "PBE0-D3(BJ)": 13.0, "r²SCAN-D4": 13.0, "ωB97M(2)": 13.0, "CCSD(T)": 13.0}, "spread_across_methods_in_powers_of_ten": 0.0, "at the cap that kT/h sets": ["ωB97M-V", "PBE0-D3(BJ)", "ωB97M(2)", "CCSD(T)"]}, "300 °C": "In every method it's at the cap that kT/h sets, 10^13.1 per s, so the energies don't limit it.", "400 °C": "In every method it's at the cap that kT/h sets, 10^13.1 per s, so the energies don't limit it."}, "species": [{"species": "GaCl3(CO)", "name": "carbonyltrichlorogallium", "formula": "CCl3GaO", "spin": "singlet", "starts_relaxed": {"by the learned potential": 32, "by DFT, until clearly higher": 4}, "in_PBE0-D3(BJ)": {"bonds_to_the_centre": [{"ligand": "Cl", "count": 3, "distances_Å": {"Ga–Cl": 2.125}, "bond_order": 0.91, "relaxed_force_constant_N_per_m": 240, "ligand's_intrinsic_charge_e": -0.32}, {"ligand": "CO", "count": 1, "distances_Å": {"Ga–C": 2.312}, "bond_order": 0.4, "relaxed_force_constant_N_per_m": 30, "ligand's_intrinsic_charge_e": 0.22}], "angles_degrees": {"C–Ga–Cl": [96, 97], "Cl–Ga–Cl": [119]}, "centre's_charge_e": {"intrinsic": 0.73, "Bader": 1.65}, "dipole_moment_D": 2.79, "highest_filled_level_eV": -9.13, "orbital_gap_eV": 6.61, "zero_point_energy_kJ_per_mol": 28.4, "entropy_at_298_K_J_per_mol_K": 393, "strongest_harmonic_infrared_bands_[cm⁻¹,km/mol]": [[120, 13], [141, 17], [158, 17], [445, 167], [2303, 94]], "atoms_Å": "Ga 0.000 0.000 0.000; Cl 1.202 -1.283 -1.194; Cl 0.343 2.096 -0.088; Cl -0.960 -0.808 1.716; C -1.858 -0.018 -1.375; O -2.753 -0.024 -2.042"}}, {"species": "GaCl3", "name": "gallium trichloride", "formula": "Cl3Ga", "spin": "singlet", "starts_relaxed": {"by the learned potential": 16, "by DFT, until clearly higher": 3}, "in_PBE0-D3(BJ)": {"bonds_to_the_centre": [{"ligand": "Cl", "count": 3, "distances_Å": {"Ga–Cl": 2.102}, "bond_order": 1.0, "relaxed_force_constant_N_per_m": 270, "ligand's_intrinsic_charge_e": -0.28}], "angles_degrees": {"Cl–Ga–Cl": [120]}, "centre's_charge_e": {"intrinsic": 0.84, "Bader": 1.62}, "dipole_moment_D": 0.01, "highest_filled_level_eV": -9.49, "orbital_gap_eV": 7.36, "zero_point_energy_kJ_per_mol": 10.2, "entropy_at_298_K_J_per_mol_K": 325, "strongest_harmonic_infrared_bands_[cm⁻¹,km/mol]": [[124, 14], [140, 11], [467, 178]], "atoms_Å": "Ga 0.000 0.000 0.000; Cl 0.460 -2.047 0.132; Cl -1.877 0.615 -0.720; Cl 1.421 1.433 0.589"}}, {"species": "CO", "name": "carbon monoxide", "formula": "CO", "smiles": "[C-]#[O+]", "spin": "singlet"}], "run_times": ["search over shapes, conformers and spins, with the learned potential OrbMol-v2, 3 runs (2 to 6 atoms): 11 to 26 s each on 4 vCPUs (AMD EPYC, Intel Xeon).", "PBE0-D3(BJ) relaxations and vibrations, in the DFT code, 3 runs (2 to 6 atoms): 6 to 242 s each on 4 vCPUs (AMD EPYC).", "single points in four functionals, with PBE0's charges and bond orders, in the DFT code, 3 runs (2 to 6 atoms): 9 to 72 s each on 4 vCPUs (AMD EPYC).", "CCSD(T) in a triple-zeta basis, and MP2 in a quadruple-zeta one, in the DFT code, 2 runs (4 to 6 atoms): 9 to 37 s each on 8 vCPUs (AMD EPYC).", "CCSD(T) in a triple-zeta basis, and MP2 in a quadruple-zeta one, in the DFT code (2 atoms): 3 s on 4 vCPUs (AMD EPYC).", "PBE0-D3(BJ) single points of the two unrelaxed fragments, in the DFT code (4 atoms): 8 s on 4 vCPUs (AMD EPYC)."]}